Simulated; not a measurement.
{"formula": "NaCuPuTe3", "space_group": "Cmcm", "property": "relaxed structure and formation energy", "method": {"name": "r²SCAN+rVV10", "program": "dft", "known_error": "On compounds of Pa to Cm in our tests, with or without rVV10, it missed over 50 measured formation enthalpies by 0.07 to 0.08 eV per atom and 147 volumes by 2.2% on average. Its competing phases and elements may have used any of our builds. Put on one zero, their energies agreed within 0.13 meV per atom in nine of ten, but about one magnetic run in fifty ended in another state."}, "notes": ["A learned potential took the relaxation's first steps, and DFT finished it. No distortion of lower symmetry was looked for, except any that an order of spins or orbitals brings, so the crystal may be unstable against one.", "The hull is built from a list of measured and predicted phases of these elements, in the same method. Most of those were relaxed by a learned potential and then loosely by DFT, which in a few left the potential's cell as it was.", "In our tests the cohesive energies of 22 transition metals missed by 0.4 eV per atom on average, and a compound carries its elements' errors in proportion.", "In our tests the cohesive energies of Th to Cm missed by up to 1 eV per atom.", "The density takes Pu's mass number as 244.", "A label such as Te1 counts that element's sites, in the structure's order.", "The formation energy is relative to bcc Na, fcc Cu, distorted δ-Pu (not its usual form, antiferromagnetic in r²SCAN+rVV10, unlike the real metal) and trigonal Te.", "Our list of phases has no other structure of this formula, so none was compared.", "A partly filled 5f shell has several states in r²SCAN, and a calculation can end in one that is up to 0.1 eV per atom above the lowest, with another gap and another ranking of the magnetic orders.", "The moments on plutonium are the spins alone, without the orbital moment, which opposes the spin and is usually as large or larger. The real moments on plutonium, and their order, may be quite different, or they may vanish. With five 5f electrons plutonium's real moment is about 1 μB at most, and with six it is zero, so a larger spin here doesn't mean a larger real moment.", "Plutonium has no stable isotope, so this crystal is radioactive.", "r²SCAN+rVV10 can choose the wrong magnetic order, or give one to a crystal that really has none."], "caution": "Some of these results are doubtful; see the notes after them.", "structure": {"cell": {"a": 4.292, "b": 14.331, "c": 11.298}, "sites": [["Na", "4c", 0, 0.2411, 0.25], ["Cu", "4c", 0, 0.5257, 0.25], ["Pu", "4a", 0, 0, 0], ["Te", "4c", 0, 0.9174, 0.25], ["Te", "8f", 0, 0.3607, 0.5715]], "relaxed_in": "r²SCAN+rVV10", "before_relaxation": {"source": "a calculated one from the Alexandria database", "space_group": "Cmcm", "cell": {"a": 4.305, "b": 14.672, "c": 11.3}, "sites": [["Na", "4c", 0, 0.2382, 0.25], ["Cu", "4c", 0, 0.5246, 0.25], ["Pu", "4a", 0, 0, 0], ["Te", "4c", 0, 0.9177, 0.25], ["Te", "8f", 0, 0.3628, 0.5701]]}}, "values": {"formation_energy_eV_per_atom": -0.9, "energy_above_hull_meV_per_atom": 35, "cohesive_energy_eV_per_atom": 3.65, "band_gap_eV": 0.18, "gap_is_direct": true, "least_direct_gap_eV": 0.18, "density_g_per_cm3": 6.82, "volume_Å3_per_atom": 28.95, "magnetic_order": "antiferromagnetic", "kind_of_order_is_decided_in_this_method": true, "net_moment_μB_per_formula_unit": 0.0, "dimensions_of_bonding": 3, "is_polar": false, "nearest_neighbours_Å": {"Cu–Te": 2.59, "Pu–Te": 3.04, "Na–Te": 3.29}, "neighbours": {"Na": "6 Te (4 at 3.29 and 2 at 3.31 Å) [NaTe₆ trigonal prism]", "Cu": "4 Te (2 at 2.59 and 2 at 2.65 Å) [CuTe₄ tetrahedron, angles 102 to 112°]", "Pu": "6 Te (4 at 3.04 and 2 at 3.06 Å) [PuTe₆ octahedron]", "Te1": "2 Cu at 2.65 Å (108° apart), 2 Pu at 3.06 Å and 2 Na at 3.31 Å", "Te2": "1 Cu at 2.59 Å, 2 Pu at 3.04 Å and 2 Na at 3.29 Å"}, "shortest_distances_of_other_pairs_Å": {"Cu–Pu": 3.57, "Na–Cu": 3.76}, "lowest_mixture_of_other_formulas": [{"formula": "NaPuTe2", "space_group": "R-3m", "share_of_atoms": 0.561, "formation_energy_eV_per_atom": -1.364, "structure_is_from": "Alexandria"}, {"formula": "Cu5Te4", "space_group": "Pmm2", "share_of_atoms": 0.237, "formation_energy_eV_per_atom": -0.076, "structure_is_from": "our own calculations"}, {"formula": "PuTe3", "space_group": "Cmcm", "share_of_atoms": 0.105, "formation_energy_eV_per_atom": -0.963, "structure_is_from": "the Materials Project"}, {"formula": "Na3Cu4Te4", "space_group": "Pbam", "share_of_atoms": 0.097, "formation_energy_eV_per_atom": -0.514, "structure_is_by_analogy": true}], "energy_above_that_mixture_meV_per_atom": 35}, "notes_on_the_results": {"notes": ["Through its 6 Te, Na shares faces with 2 Na, edges with 3 Cu and 2 Pu, and corners with 2 Cu and 8 Pu. Through its 4 Te, Cu shares edges with 3 Na and 4 Pu, and corners with 2 Na and 2 Cu (Cu–Te–Cu 108°). Through its 6 Te, Pu shares edges with 2 Na, 4 Cu and 2 Pu, and corners with 8 Na and 2 Pu (Pu–Te–Pu 135°).", "Its gap is called direct or indirect in the zone of the magnetic cell, which is 4 times as large as the crystal's primitive cell and folds its bands. Spin–orbit coupling, which is left out, splits the 5f bands of plutonium, and may change the band gap markedly.", "A further run with spin–orbit coupling didn't finish.", "In r²SCAN+rVV10, a gap as narrow as this crystal's is often half the real one, or less."]}, "run_times": {"relaxation_and_ground_state": ["The learned potential PET-OMat, first guess at the structure, which DFT may not use (12 atoms): 6 s on 4 vCPUs (AMD EPYC).", "r²SCAN+rVV10 single point (12 atoms, 24 k-points, spin-polarised): 3.7 min on 4 vCPUs (Intel Xeon).", "r²SCAN+rVV10 single point, 15 runs (spin-polarised): from 79 s (24 atoms, 48 k-points, light settings) to 15 min (48 atoms, 48 k-points, light settings) on 16 vCPUs, summing to 71 min.", "r²SCAN+rVV10 single point, 4 runs (spin-polarised): from 7.0 min (24 atoms, 160 k-points) to 11 min (24 atoms, 192 k-points) on 32 vCPUs, summing to 37 min.", "r²SCAN+rVV10 relaxation, 5 runs (spin-polarised): from 3.8 min (12 atoms, 108 k-points, 7 steps) to 48 min (24 atoms, 40 k-points, 7 steps) on 16 vCPUs (Intel Xeon), summing to 95 min.", "r²SCAN+rVV10 relaxation, 2 runs (24 atoms, spin-polarised): 5.4 min (54 k-points, 2 steps) and 46 min (160 k-points, 5 steps) on 32 vCPUs.", "r²SCAN+rVV10 single point with band energies, 2 runs (48 atoms, 96 k-points, spin-polarised): 5.5 min (bands at 28 k-points) and 7.6 min (bands at 90 k-points) on 32 vCPUs (AMD EPYC).", "r²SCAN+rVV10 single point with band energies (48 atoms, 12 k-points, bands at 14 k-points, spin-polarised): 8.5 min on 16 vCPUs (Intel Xeon).", "r²SCAN+rVV10+SOC single point with band energies, unfinished (48 atoms, 12 k-points, bands at 14 k-points): 5.0 h on 16 vCPUs (Intel Xeon).", "Together these used 181 vCPU-hours."]}}